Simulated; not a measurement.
{"formula": "Cu2FeSnS4", "space_group": "I-42m", "property": "surface energy and band edges", "of": {"face": "(1 1 2)", "terminations": ["3 S, with S at 0.15 Å beneath it as cut", "Cu2FeSn, with S at 0.67 Å beneath it as cut"]}, "method": {"name": "r²SCAN on a slab", "program": "dft"}, "notes": ["The cut breaks 4.0 Cu–S (2.30 Å), 2.0 Fe–S (2.32 Å) and 2.0 Sn–S (2.45 Å) bonds per nm², for the two new faces together.", "The slab's two sides differ, so its energy and stress are their means, and any pair of numbers is in the order of the terminations.", "The slab is bare and stoichiometric. A learned potential (PET-OMat) chose its cut.", "The values leave out spin–orbit coupling.", "The remaining notes are on the crystal's structure and ground state.", "r²SCAN can choose the wrong magnetic order, or give one to a crystal that really has none."], "caution": "Some of these results are doubtful; see the notes after them.", "structure": {"cell": {"a": 5.448, "c": 10.623}, "sites": [["Cu", "4d", 0, 0.5, 0.25], ["Fe", "2a", 0, 0, 0], ["Sn", "2b", 0, 0, 0.5], ["S", "8i", 0.2391, 0.2391, 0.1321]], "relaxed_in": "r²SCAN", "starting_structure": "a measured one from the Crystallography Open Database", "slab": {"atoms": 48, "thickness_A": 18.7, "surface_cell": {"a": 6.56, "b": 7.7, "gamma": 90.0}}}, "values": {"mean_surface_energy_J_per_m2": null, "ionisation_energy_eV": null, "electron_affinity_eV": null}, "ground_state": {"method": "r²SCAN", "program": "dft", "energy_above_hull_meV_per_atom": 21, "magnetic_order": "antiferromagnetic"}, "notes_on_the_results": {"notes": ["As cut, the slab has an electric field inside, from a polar cut or from charge that passes between its sides, and it wasn't relaxed. Another termination of this face needn't have one. Such a field tilts a slab's levels, and makes its energy depend on its thickness. So its figures are unreliable, and none is given as a value.", "The remaining notes are on the crystal's structure and ground state.", "Without a U, the gap in r²SCAN of a compound with moments on an open d shell can be several times too narrow."], "on_the_method": {"known_error": "None applies, since it gives no value."}}, "run_times": {"this_property": ["The learned potential PET-OMat, first guess at the structure, which DFT may not use (16 atoms): 16 s on 4 vCPUs (Intel Xeon).", "The learned potential PET-OMat, screening and relaxations of candidate slabs, 4 runs (at most 96 atoms): from 59 s (1 face) to 4.2 min (13 faces) on 16 vCPUs, summing to 9.1 min.", "r²SCAN single point, 32 runs (spin-polarised): from 17 s (16 atoms, 5×5×5 k-mesh) to 15 min (80 atoms, 54 k-points, cell with vacuum) on 16 vCPUs (AMD EPYC), summing to 1.9 h.", "r²SCAN single point, 2 runs (96 atoms, 45 k-points, spin-polarised, cell with vacuum): 12 to 14 min each on 32 vCPUs (AMD EPYC).", "r²SCAN relaxation in a fixed cell, 12 runs (spin-polarised, cell with vacuum): from 57 s (32 atoms, 9 k-points, 5 steps) to 19 min (96 atoms, 18 k-points, 13 steps) on 16 vCPUs (AMD EPYC), summing to 62 min.", "r²SCAN single point with band energies, 3 runs (spin-polarised, cell with vacuum): from 88 s (48 atoms, 16 k-points, bands at 20 k-points) to 22 min (160 atoms, 9 k-points, bands at 14 k-points) on 16 vCPUs (AMD EPYC), summing to 31 min.", "r²SCAN single point with band energies, 2 runs (16 atoms, bands at 1 k-point, spin-polarised): 22 s (36 k-points) and 32 s (64 k-points) on 4 vCPUs (AMD EPYC).", "HSE06 single point with band energies (16 atoms, 36 k-points, bands at 5 k-points, spin-polarised): 74 s on 16 vCPUs (AMD EPYC).", "HSE06 single point, 3 runs (spin-polarised, cell with vacuum): from 6.0 min (32 atoms, 9 k-points) to 7.6 min (48 atoms, 6 k-points) on 16 vCPUs (AMD EPYC), summing to 21 min.", "HSE06 single point, 2 runs (spin-polarised, cell with vacuum): 12 min (64 atoms, 8 k-points) and 17 min (96 atoms, 4 k-points) on 32 vCPUs.", "Together these used 94 vCPU-hours.", "These runs were for 7 cuts of its faces together."]}}